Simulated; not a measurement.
{"formula": "La2FeAl3", "space_group": "P6_3/mmc", "property": "relaxed structure and formation energy", "method": {"name": "r²SCAN", "program": "dft", "known_error": "On magnetic metals in our tests, it missed measured formation enthalpies by 0.08 eV per atom and volumes by 2% on average. Its competing phases and elements may have used any of our builds. Put on one zero, their energies agreed within 0.13 meV per atom in nine of ten, but about one magnetic run in fifty ended in another state."}, "notes": ["A learned potential took the relaxation's first steps, and DFT finished it. No distortion of lower symmetry was looked for, except any that an order of spins or orbitals brings, so the crystal may be unstable against one.", "The hull is built from a list of measured and predicted phases of these elements, in the same method. Most of those were relaxed by a learned potential and then loosely by DFT, which in a few left the potential's cell as it was.", "In our tests the cohesive energies of 22 transition metals missed by 0.4 eV per atom on average, and a compound carries its elements' errors in proportion.", "The states at the Fermi level are averaged over about 0.1 eV.", "The formation energy is relative to double hcp La, ferromagnetic bcc Fe and fcc Al.", "r²SCAN puts the magnetic metals Cr, Fe and Co too low in energy beside many of their compounds, so one that has been made can seem unstable, most of all where that element is among its competing phases. In our tests, the formation energies of CoSb, Co₂P, Zr₂Co, HfCo₂, FeGe, FeSi and Cr₃Si lay about 0.1 to 0.2 eV per atom above measured ones, but those of Pt's alloys with Cr or Fe (CrPt₃, FePt, FePt₃ and Fe₃Pt) lay about as far below.", "r²SCAN can give a metal moments that are too large, or that the real one lacks, and can choose the wrong order."], "caution": "Some of these results are doubtful; see the notes after them.", "structure": {"cell": {"a": 5.804, "c": 8.891}, "sites": [["La", "4f", "1/3", "2/3", 0.0625], ["Fe", "2a", 0, 0, 0], ["Al", "6h", 0.8402, 0.6804, 0.25]], "relaxed_in": "r²SCAN", "before_relaxation": {"source": "a calculated one from the Alexandria database", "space_group": "P6_3/mmc", "cell": {"a": 5.77, "c": 8.815}, "sites": [["La", "4f", "1/3", "2/3", 0.0538], ["Fe", "2a", 0, 0, 0], ["Al", "6h", 0.8443, 0.6886, 0.25]]}}, "values": {"formation_energy_eV_per_atom": -0.352, "energy_above_hull_meV_per_atom": 79, "cohesive_energy_eV_per_atom": 4.24, "band_gap_eV": 0.0, "states_at_fermi_level_per_eV_per_atom": 0.65, "unenhanced_sommerfeld_coefficient_mJ_per_K2_per_mol_of_atoms": 1.54, "density_g_per_cm3": 5.31, "volume_Å3_per_atom": 21.61, "magnetic_order": "antiferromagnetic", "kind_of_order_is_decided_in_this_method": true, "net_moment_μB_per_formula_unit": 0.0, "dimensions_of_bonding": 3, "is_polar": false, "nearest_neighbours_Å": {"Fe–Al": 2.74, "La–Al": 3.28}, "neighbours": {"La": "9 Al (3 at 3.28 and 6 at 3.35 Å), 4 La (1 at 3.33 and 3 at 3.53 Å) and 3 Fe at 3.40 Å", "Fe": "6 Al at 2.74 Å and 6 La at 3.40 Å [icosahedron]", "Al": "2 Fe at 2.74 Å, 4 Al (2 at 2.78 and 2 at 3.02 Å) and 6 La (2 at 3.28 and 4 at 3.35 Å) [icosahedron]"}, "lowest_mixture_of_other_formulas": [{"formula": "LaAl", "space_group": "Cmcm", "share_of_atoms": 0.4, "formation_energy_eV_per_atom": -0.466, "structure_is_from": "the Materials Project"}, {"formula": "LaAl2", "space_group": "Fd-3m", "share_of_atoms": 0.4, "formation_energy_eV_per_atom": -0.541, "structure_is_from": "the Materials Project"}, {"formula": "Fe5Al", "space_group": "C2/m", "share_of_atoms": 0.2, "formation_energy_eV_per_atom": -0.138, "structure_is_by_analogy": true}], "energy_above_that_mixture_meV_per_atom": 79}, "notes_on_the_results": {"notes": ["Another structure of this formula, one built by analogy with a form of Ho₂FeAl₃, in space group R-3m, lies 5 meV per atom above the crystal, which counts as a tie, and has nearly the same volume.", "A non-collinear magnetic order, of which none was calculated, is likely to be lower."]}, "run_times": {"relaxation_and_ground_state": ["The learned potential PET-OMat, first guess at the structure, which DFT may not use (12 atoms): 6 s on 4 vCPUs (AMD EPYC).", "r²SCAN single point, 6 runs (12 atoms): from 12 s (48 k-points, spin-polarised) to 29 s (288 k-points, spin-polarised, light settings) on 4 vCPUs (AMD EPYC), summing to 1.8 min.", "r²SCAN single point, 10 runs (spin-polarised): from 7 s (12 atoms, 486 k-points) to 38 s (24 atoms, 300 k-points) on 16 vCPUs (AMD EPYC), summing to 3.1 min.", "r²SCAN relaxation, 3 runs (spin-polarised): from 9 s (12 atoms, 245 k-points, 6 steps) to 35 s (24 atoms, 90 k-points, 5 steps) on 16 vCPUs (AMD EPYC), summing to 75 s.", "r²SCAN single point with band energies (24 atoms, 300 k-points, bands at 111 k-points, spin-polarised): 1.8 min on 16 vCPUs (AMD EPYC).", "Together these used 1.8 vCPU-hours."]}}